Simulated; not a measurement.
{"formula": "Y2MnAg", "space_group": "P4/mmm", "property": "magnetic ground state among collinear orders", "method": {"name": "r²SCAN", "program": "dft", "known_error": "On metals of V to Ni other than oxides and halides in our tests, it told rightly whether a magnet has a net moment or is an antiferromagnet in 82 of 96, made strong magnets' net moments 14% too large on average, and gave moments to 13 of 22 that have no magnetic order. Its competing phases and elements may have used any of our builds. Put on one zero, their energies agreed within 0.13 meV per atom in nine of ten, but about one magnetic run in fifty ended in another state."}, "notes": ["The moments are spins alone, and a site's is that within a sphere whose radius is about 0.4 of its atom's shortest bond.", "Moments that are too large can reverse the polarisation's sign, as they do in iron.", "In our tests r²SCAN made most magnetic metals' net moments too large, a few by over half. A weak moment can be several times too large, and even a large one may not be real."], "caution": "Some of these results are doubtful; see the notes after them.", "structure": {"cell": {"a": 3.627, "c": 7.238}, "sites": [["Y", "2g", 0, 0, 0.2464], ["Mn", "1c", 0.5, 0.5, 0], ["Ag", "1d", 0.5, 0.5, 0.5]], "relaxed_in": "r²SCAN", "starting_structure": "a calculated one from the Alexandria database"}, "values": {"magnetic_order": "ferromagnetic", "kind_of_order_is_decided_in_this_method": true, "net_moment_μB_per_formula_unit": 3.78, "magnetisation_T": 0.46, "site_moments_μB": {"Y": -0.13, "Mn": 4.2}, "spin_polarisation_at_fermi_level_percent": -26, "list_of_orders": [{"order": "parallel spins", "energy_meV_per_magnetic_atom": 0}, {"order": "spins opposed in none of the Mn–Mn pairs at 3.63 Å and half at 7.23 Å", "energy_meV_per_magnetic_atom": 8.1}, {"order": "spins opposed in none of the Mn–Mn pairs at 3.63 Å and all at 7.23 Å", "energy_meV_per_magnetic_atom": 28}, {"order": "spins opposed in half of the Mn–Mn pairs at 3.63 Å and none at 7.23 Å", "energy_meV_per_magnetic_atom": 155}, {"order": "spins opposed in all of the Mn–Mn pairs at 3.63 Å and none at 7.23 Å", "energy_meV_per_magnetic_atom": 214}]}, "ground_state": {"method": "r²SCAN", "program": "dft", "energy_above_hull_meV_per_atom": 41}, "notes_on_the_results": {"notes": ["By their coarse meshes of k-points, the list's energies can be several meV off.", "The polarisation is averaged over about 0.1 eV, and is negative since it favours the minority spin.", "This is the lowest state found from seven collinear starts. The list's distances and energies, per Mn, are from rougher runs with fewer k-points, on the structure relaxed from parallel spins. With the two compared states relaxed and with the full k-points, the best other state lies 9.0 meV per Mn higher. The best other state turns over less often than the simplest orders do, as with two layers up and two down, or unevenly, as with one spin in four. Against parallel spins, the lowest of the simplest lies at +29 meV per Mn with the full k-points. The list leaves out further states, from +156 up."]}}